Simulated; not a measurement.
{"formula": "SnSe2", "space_group": "I-42d", "property": "Mössbauer parameters", "of": {"nucleus": "119Sn"}, "method": {"name": "r²SCAN+rVV10", "program": "dft", "known_error": "In our tests its isomer shifts missed 27 measured ones by 0.12 mm/s on average, and its splittings were typically a quarter off, and too large for tin(II)."}, "notes": ["The parameters are for atoms at rest. Velocities are for the γ ray of 23.87 keV. The splitting has the sign of eQVzz, for the excited level's tabulated quadrupole moment Q of −132 mb (Stone, IAEA, INDC(NDS)-0833, 2021).", "The isomer shift is against CaSnO₃ or SnO₂, from the density at the nucleus by a straight line that is fitted to the measured shifts of 27 sites. How well it ranks similar crystals hasn't been tested.", "Spin–orbit coupling is left out, which can move the gradients at and beside Sn. In our tests it moved some heavy elements' by next to nothing, and Bi's in Bi₂Se₃ by over half.", "The remaining notes are on the crystal's structure and ground state.", "The gap in r²SCAN+rVV10 is typically 20 to 30% too narrow, by our tests."], "structure": {"cell": {"a": 5.818, "c": 10.801}, "sites": [["Sn", "4a", 0, 0, 0], ["Se", "8d", 0.2739, 0.25, 0.125]], "relaxed_in": "r²SCAN+rVV10", "starting_structure": "a calculated one from the Alexandria database"}, "values": {"sites": {"Sn": {"isomer_shift_mm_per_s": 1.57, "quadrupole_splitting_mm_per_s": -0.12, "Vzz_1e21_V_per_m2": 1.4, "asymmetry": 0, "Vzz_axis": "along c"}}}, "ground_state": {"method": "r²SCAN+rVV10", "program": "dft", "energy_above_hull_meV_per_atom": 67, "magnetic_order": "none"}, "notes_on_the_results": {"notes": ["By Löwdin's projections, Sn's valence shell holds 1.26 s and 2.06 p electrons, of which the p orbital along the axis of Vzz holds 0.69 electrons, and the two across it 0.68 each on average. These counts move charge from anions to cations, so they compare only between sites with like neighbours, and to about 0.03 electron. In our tests an imbalance of under 0.2 electron followed the gradient poorly. In a few test crystals an s electron was worth about +3.6 mm/s of shift, and a p electron −0.4.", "The remaining notes are on the crystal's structure and ground state.", "The crystal lies 67 meV per atom above another structure of this formula, a measured one (COD 1548807) in space group P-3m1."]}, "run_times": {"this_property": ["r²SCAN+rVV10 single point with electric field gradients (6 atoms, 200 k-points): 17 s on 4 vCPUs (AMD EPYC).", "r²SCAN+rVV10 single point (6 atoms, 200 k-points): 21 s on 4 vCPUs (AMD EPYC).", "Together these used 2.5 vCPU-minutes."]}}